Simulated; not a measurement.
{"formula": "KMgPO4", "space_group": "P2_1/c", "property": "refractive index and optical absorption", "method": {"name": "r²SCAN by independent particles, moved to HSE06's gap, without excitons, local fields, phonons or spin–orbit coupling", "program": "dft", "known_error": "In our tests on 54 crystals with direct gaps over 1.2 eV, it missed the refractive index measured below the gap by 3% on average, while Abbe numbers were about a quarter too high, and absorption near the edge was often only half the measured."}, "notes": ["The onsets share the error of HSE06's gap. In our tests on 19 crystals other than halides to which it gave over 6 eV, HSE06 missed the measured gap, mostly an edge of absorption, by 0.65 eV on average, and was usually too narrow.", "The remaining notes are on the crystal's structure and ground state.", "The gap in r²SCAN is typically 20 to 30% too narrow, by our tests."], "values": {"refractive_index_at_long_wavelengths": 1.51, "electronic_permittivity": 2.28, "refractive_index_at_589_nm": 1.52, "birefringence_at_long_wavelengths": 0.008, "birefringence_at_589_nm": 0.008, "abbe_number": 79, "onset_of_direct_absorption_at_1_per_μm_eV": 7.73, "onset_above_band_gap_eV": 1.23, "onset_of_direct_absorption_at_10_per_μm_eV": 8.35, "direct_absorption_at_589_nm_per_μm": 0, "efficiency_of_an_ideal_solar_cell_0.5_μm_thick_by_direct_absorption_percent": 0.0}, "structure": {"cell": {"a": 8.529, "b": 5.085, "c": 19.059, "beta": 91.8}, "sites": [["K", "4e", 0.0052, 0.2127, 0.0932], ["K", "4e", 0.4776, 0.7224, 0.3396], ["Mg", "4e", 0.1574, 0.225, 0.7672], ["Mg", "4e", 0.3177, 0.7248, 0.5288], ["P", "4e", 0.2041, 0.7039, 0.1873], ["P", "4e", 0.2968, 0.2463, 0.4353], ["O", "4e", 0.0484, 0.5925, 0.2173], ["O", "4e", 0.1971, 0.6618, 0.1074], ["O", "4e", 0.22, 0.174, 0.8647], ["O", "4e", 0.2187, 0.0999, 0.9948], ["O", "4e", 0.2251, 0.5025, 0.7032], ["O", "4e", 0.2786, 0.5517, 0.9472], ["O", "4e", 0.3294, 0.5348, 0.225], ["O", "4e", 0.4721, 0.1822, 0.9346]], "relaxed_in": "r²SCAN", "starting_structure": "a calculated one from the Materials Project"}, "ground_state": {"method": "r²SCAN", "program": "dft", "energy_above_hull_meV_per_atom": 0, "magnetic_order": "none"}, "notes_on_the_results": {"notes": ["Every transition is moved up by 1.12 eV, which makes the least direct gap 6.55 eV, as in HSE06. The band gap in HSE06 is 6.50 eV, and without phonons nothing is absorbed between the two.", "The transition across r²SCAN's least direct gap, at Γ, is forbidden or nearly so: its Kane energy 2|p|²/m is under 0.01 eV. The first transition at that point whose mean Kane energy is 1 eV or more lies 1.27 eV higher.", "Direct absorption that is under 1 per μm, but can still matter in a thick piece, begins at the least direct gap of 6.55 eV.", "Some polarisation reaches 1 per μm at 7.56 eV, and at 7.87 eV all of them do, a spread of 0.31 eV. The first polarisation lies at 43° from c and the last at 23° from c, 67° apart.", "Up to 14 eV, the mean ε₂, smoothed by 0.1 eV, has peaks of 2.1 at 11.3 eV and 2.2 at 12.7 eV."]}, "run_times": {"this_property": ["HSE06 single point with band energies (56 atoms, 8 k-points, bands at 4 k-points): 43 s on 32 vCPUs (AMD EPYC).", "r²SCAN single point with independent-particle optics (56 atoms, 24 k-points, 12-point k-mesh for the optics, 365 bands, k·p interpolation between the k-points): 51 s on 16 vCPUs (AMD EPYC).", "r²SCAN single point with independent-particle optics (56 atoms, 24 k-points, 1 k-point for the optics, 108 empty bands): 34 s on 16 vCPUs (AMD EPYC).", "Together these used 46 vCPU-minutes."]}}